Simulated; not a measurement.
{"formula": "V2Mn", "space_group": "Cmcm", "property": "relaxed structure and formation energy", "method": {"name": "r²SCAN", "program": "dft", "known_error": "On magnetic metals in our tests, it missed measured formation enthalpies by 0.08 eV per atom and volumes by 2% on average. Its competing phases and elements may have used any of our builds. Put on one zero, their energies agreed within 0.13 meV per atom in nine of ten, but about one magnetic run in fifty ended in another state."}, "notes": ["A learned potential took the relaxation's first steps, and DFT finished it. No distortion of lower symmetry was looked for, except any that an order of spins or orbitals brings, so the crystal may be unstable against one.", "The hull is built from a list of measured and predicted phases of these elements, in the same method. Most of those were relaxed by a learned potential and then loosely by DFT, which in a few left the potential's cell as it was.", "In our tests the cohesive energies of 22 transition metals missed by 0.4 eV per atom on average, and a compound carries its elements' errors in proportion.", "The states at the Fermi level are averaged over about 0.1 eV.", "A label such as V1 counts that element's sites, in the structure's order.", "The formation energy is relative to bcc V and antiferromagnetic δ-Mn (lower in r²SCAN than its usual form).", "r²SCAN can give a metal moments that are too large, or that the real one lacks, and can choose the wrong order."], "caution": "Some of these results are doubtful; see the notes after them.", "values": {"formation_energy_eV_per_atom": -0.135, "energy_above_hull_meV_per_atom": 14, "cohesive_energy_eV_per_atom": 4.33, "band_gap_eV": 0.0, "states_at_fermi_level_per_eV_per_atom": 0.51, "unenhanced_sommerfeld_coefficient_mJ_per_K2_per_mol_of_atoms": 1.2, "density_g_per_cm3": 6.89, "volume_Å3_per_atom": 12.59, "magnetic_order": "ferrimagnetic", "kind_of_order_is_decided_in_this_method": false, "net_moment_μB_per_formula_unit": 0.11, "dimensions_of_bonding": 3, "is_polar": false, "nearest_neighbours_Å": {"V–Mn": 2.51, "V–V": 2.51}, "neighbours": {"V1": "6 Mn (4 at 2.51 and 2 at 2.53 Å) and 8 V at 2.61 to 2.93 Å", "V2": "10 V at 2.51 to 2.93 Å and 4 Mn (2 at 2.56 and 2 at 2.98 Å)", "Mn": "10 V (8 at 2.51 to 2.56 and 2 at 2.98 Å) and 4 Mn (2 at 2.90 and 2 at 2.92 Å)"}, "lowest_mixture_of_other_formulas": [{"formula": "VMn", "space_group": "Pm-3m", "share_of_atoms": 0.667, "formation_energy_eV_per_atom": -0.224, "structure_is_from": "the Materials Project"}, {"formula": "V", "share_of_atoms": 0.333}], "energy_above_that_mixture_meV_per_atom": 14}, "structure": {"cell": {"a": 2.92, "b": 12.689, "c": 4.078}, "sites": [["V", "4c", 0, 0.0818, 0.25], ["V", "4c", 0, 0.7525, 0.25], ["Mn", "4c", 0, 0.4185, 0.25]], "relaxed_in": "r²SCAN", "before_relaxation": {"source": "a calculated one from the Alexandria database", "space_group": "Cmcm", "cell": {"a": 2.902, "b": 12.481, "c": 4.087}, "sites": [["V", "4c", 0, 0.0799, 0.25], ["V", "4c", 0, 0.7546, 0.25], ["Mn", "4c", 0, 0.4177, 0.25]]}}, "notes_on_the_results": {"notes": ["Another order lies about as low in the rougher runs, and the net moment is small, so the kind of order isn't decided.", "Another structure of this formula, one from OQMD in space group I4/mmm, lies 1 meV per atom below the crystal, which counts as a tie, and its volume is about 2% smaller."]}, "run_times": {"relaxation_and_ground_state": ["The learned potential PET-OMat, first guess at the structure, which DFT may not use (6 atoms): 8 s on 4 vCPUs (Intel Xeon).", "r²SCAN single point, 8 runs (6 atoms, spin-polarised): from 41 s (120 k-points) to 8.1 min (560 k-points, light settings) on 4 vCPUs (Intel Xeon), summing to 30 min.", "r²SCAN relaxation, 9 runs: from 6 s (6 atoms, 1,120 k-points, 5 steps) to 87 s (12 atoms, 560 k-points, spin-polarised, 6 steps) on 16 vCPUs, summing to 4.4 min.", "r²SCAN relaxation (6 atoms, 560 k-points, 7 steps): 26 s on 4 vCPUs (Intel Xeon).", "r²SCAN single point, 32 runs: from 12 s (6 atoms, 560 k-points, light settings) to 59 s (6 atoms, 560 k-points, spin-polarised, light settings) on 4 vCPUs (Intel Xeon), summing to 16 min.", "r²SCAN single point, 18 runs (12 atoms, spin-polarised): from 7 s (320 k-points, light settings) to 49 s (280 k-points, light settings) on 16 vCPUs, summing to 4.7 min.", "r²SCAN single point with band energies (6 atoms, 1,120 k-points, bands at 491 k-points, spin-polarised): 13 s on 16 vCPUs (AMD EPYC).", "Together these used 5.6 vCPU-hours."]}}